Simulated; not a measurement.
{"step": "TaI5* + H* → TaI4* + HI*", "face": "TaSi₂(10-12)", "about": "Part of a network of reactions for the thermal atomic layer deposition of TaSi2 on itself. The slab was cut from the crystal at rev-vdW-DF2's lattice (a = 4.800, c = 6.586 Å), and is 7.6 Å thick, with its lowest 52% of atoms held and Si outermost. In rev-vdW-DF2 it had the lowest surface energy of 24 endings of 6 low-index faces that aren't polar, each in its smallest cell, at chemical potentials midway between those of the film's equilibria with its two neighbouring solids. In rev-vdW-DF2's tests of this slab with Cl, CO and an adatom, a finer k-mesh than the energies' moved an energy of adsorption by up to 0.009 eV (0.6%), a wider cell (where the site was the same) by 0.01 eV (0.7%), and more held layers by 0.06 eV (3.8%), where the percentages are of those energies' mean size.", "method": "Plane-wave PAW DFT in our DFT code. rev-vdW-DF2 made the structures and vibrations, from starts that learned potentials proposed, and r²SCAN+rVV10, optB88-vdW and RPBE are single points on those structures. optB88-vdW is close kin to rev-vdW-DF2, so their agreement shows little, and RPBE has no dispersion, so it binds large fragments too weakly. A star marks what is adsorbed. Each fragment is alone in its cell on a clean face, where a film that grows is crowded and rough. Energies are electronic, with no zero-point energy unless they say so. The slab is Ta27Si60, with its lowest 45 atoms held, in a cell of 1.53 nm² by 25 Å, with a dipole correction. Its k-mesh is 2×2 shifted for structures and 3×3 shifted for energies, which are extrapolated from a Gaussian smearing of 0.2 eV. Each energy had a search for lower electronic states. rev-vdW-DF2's also tested for a magnet, and the other methods have spin only where it found one. Wavenumbers are with the slab held still, so by the reduced mass the stretch of a bond to one of its atoms is too low, by up to about half where that atom is much the lighter. Reactants and products are each at their lowest found, and apart, from runs that aren't among those timed here. For a metal complex that any cycle doses, a whole silane, H2, O2, O3 and N2O, that is only among the forms in which it lands from the gas. Atoms count as bonded within 1.22 times the sum of their covalent radii plus 0.1 Å, and hollows of different stacking aren't told apart.", "search": "The learned potential PET-MAD began 36 scans and 80 guesses with the bonds half made, and refined the lowest. Another learned potential climbed from 32 copies of the lowest tops. A second search began from a low pose of TaI5* that DFT had relaxed. DFT tried 1 of the lowest paths, and a lower one may exist. Moves between sites and conformers are taken to be faster than the step. One calculator jumped between all these structures, which is the likely cause of any warning on its trajectory's energy.", "known_errors": ["Against 15 barriers of small molecules on Ru, Rh, Ir and NiAl, derived from measurements (three are those of functionals that match molecular beams, one of them RPBE), the mean absolute error was 0.41 eV (46% of the mean size) in rev-vdW-DF2, 0.50 (55%) in r²SCAN+rVV10, 0.35 (39%) in optB88-vdW and 0.16 (18%) in RPBE. On average rev-vdW-DF2 put the 7 from the gas 0.56 eV (77%) too low, the 5 splittings on the surface 0.29 eV (31%) too low and the 3 recombinations 0.28 eV (22%) too high. In rev-vdW-DF2, 29 differences between them of over 0.2 eV (0.87 on average) were 58% off, and 86% had the right sign. So rev-vdW-DF2 missed our pass mark (0.2 eV and 25%, with differences under 50% off and 85% right in sign). RPBE met it. Trends between faces are barely tested. No measured case had a halogen, a precursor or a large ligand, or was on Mo or a silicide.", "In all 26 whole reactions that were checked against tabulated enthalpies (of metal halides, carbonyls and RuO₄), all four methods put the way from the gaseous precursor to the film too far uphill, by a mean 1.6 to 1.9 eV a molecule (47% to 57% of the mean size). Their spread doesn't show this error, and how it's shared among the steps is unknown.", "A random 162 steps were searched again on PET-MAD alone, about three times as hard and from another seed. In rev-vdW-DF2 its top was over 0.1 eV lower (about 14% of a typical barrier) in 24, and that much higher in 11. Only 10 of the lower ones were converged saddles that lead to the products, and those were at most 0.5 eV lower.", "As a test of the program alone, VASP made r²SCAN+rVV10 single points on the same structures for 1099 steps of smaller fragments without spin. Its barriers differed from our DFT code's by a mean 0.004 eV (0.6% of their mean size), and by at most 0.03."], "outcome": "On the lowest proposed path DFT couldn't converge this step's saddle, so the barrier is only an estimate, which may be too high or too low. The top is no stationary point: DFT relaxed it with its reacting coordinates held where PET-MAD's path was highest, and with springs on any other bond within the adsorbate that was about to part. Its distances from the slab were held too, as a first relaxation slid away from that point or was otherwise unsound. ", "reaction_energy_eV": {"rev-vdW-DF2": 0.36, "r²SCAN+rVV10": 0.4, "optB88-vdW": 0.33, "RPBE": 0.1, "range": "0.30 eV, 101% of their mean size (0.07 eV without RPBE)", "signs": "agree"}, "in_rev-vdW-DF2": {"apart": {"TaI5*": "Ta to 5 Si and 2 Ta; I to 1 Si (×2); I to 1 Ta (×2)", "H*": "H to 1 Si and 1 Ta", "TaI4*": "Ta to 5 Si and 2 Ta; I to 1 Ta; I to 1 Si (×2); I to 1 Si and 1 Ta", "HI*": "no bond to the slab"}, "at_the_top": {"bonds_to_the_slab_Å": {"Ta1–Si(s)": [2.57, 2.68], "Ta1–Ta(s)": [2.91], "I2–Ta(s)": [3.01, 3.15], "I2–Si(s)": [3.13], "I5–Si(s)": [2.85], "I5–Ta(s)": [3.09], "I6–Si(s)": [2.99], "I6–Ta(s)": [3.1, 3.38], "H7–Si(s)": [1.86]}, "own_bonds_Å": {"Ta1–I2": 2.93, "Ta1–I4": 2.74, "Ta1–I5": 2.9, "Ta1–I6": 2.74, "I3–H7": 1.86}, "bader_charge_e": -0.58, "bader_charges_e": {"Ta1": 1.14, "I2": -0.32, "I3": -0.18, "I4": -0.44, "I5": -0.36, "I6": -0.31, "H7": -0.1}, "work_function_eV": {"clean": 4.94, "with_it": 5.12}, "d_band_centre_of_the_bonded_atoms_when_clean_eV": 0.61, "largest_move_of_a_slab_atom_Å": 0.17, "wavenumbers_cm-1": "22i 19 24 29 38 48 51 55 57 64 75 79 90 100 111 124 157 177 485 511 582"}}, "run_times": ["a search for a fragment's poses with the learned potential PET-MAD (93 atoms): 1,154 s on 16 vCPUs (AMD EPYC).", "a search for a step's saddles with the learned potential PET-MAD, 2 runs (94 atoms): 3,078 to 3,804 s each on 16 vCPUs (AMD EPYC).", "rev-vdW-DF2 search for a saddle and its ends in our DFT code, with the learned potential PET-MAD choosing the steps, 2 runs (94 atoms): 699 to 1,979 s each on 16 vCPUs (AMD EPYC).", "rev-vdW-DF2 relaxation of a slab in our DFT code (87 atoms): 36 s on 16 vCPUs (AMD EPYC).", "rev-vdW-DF2 single point on a slab in our DFT code, with a search for lower electronic states, 3 runs (87 to 94 atoms): 24 to 396 s each on 16 vCPUs (AMD EPYC).", "r²SCAN+rVV10 single point on a slab in our DFT code, with a search for lower electronic states, 2 runs (87 to 94 atoms): 135 to 254 s each on 16 vCPUs (AMD EPYC).", "optB88-vdW single point on a slab in our DFT code, with a search for lower electronic states, 2 runs (87 to 94 atoms): 43 to 85 s each on 16 vCPUs (AMD EPYC).", "RPBE single point on a slab in our DFT code, with a search for lower electronic states, 2 runs (87 to 94 atoms): 48 to 87 s each on 16 vCPUs (AMD EPYC).", "searches for saddles and their ends with a learned potential, and not DFT (94 atoms): 26 s on one shared H100.", "rev-vdW-DF2 relaxation of a held top in our DFT code, with the learned potential PET-MAD choosing the steps (94 atoms): 151 s on 16 vCPUs (AMD EPYC).", "rev-vdW-DF2 force constants of an adsorbate by finite differences in our DFT code, 2 runs (94 atoms): 333 to 527 s each on 16 vCPUs (AMD EPYC)."]}